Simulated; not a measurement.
{"what": "The passage of one Cd atom through graphene with a six-atom hole (one ring) whose 6 rim atoms are replaced by N.", "series": ["Metals through graphene with a six-atom hole (one ring) whose 6 rim atoms are replaced by N (the metal changes)", "Cd through openings in graphene (the opening changes)"], "method": "Plane-wave PAW DFT in our DFT code, with a smooth cutoff about 510 eV, Gaussian smearing of 0.05 eV, a dipole correction and a search for lower electronic states at each minimum and top. Structures, and every value that names no other method, are from r²SCAN+rVV10 on a shifted 2×2 k-mesh, at its own lattice constant. The values of HSE06+rVV10, rev-vdW-DF2, RPBE are single points at those structures, and not their own minima or saddles. HSE06's rVV10 has our DFT code's own fitted damping. RPBE has no dispersion. Each value under energies includes the change that r²SCAN+rVV10 gave on a shifted 4×4 k-mesh. The periodic cell is neutral, with one guest, and the sheet free-standing, with no substrate, metal film or field. Energies are static, with no zero-point or thermal terms, and with collinear spin and no spin–orbit coupling.", "search": "The learned potential PET-MAD-S 1.6 proposed the structures: it dropped the atom on up to ten spots of each face (or of one, where they're alike) and put it at 16 random places in the sheet, all within 3.4 Å of the defect's middle. The minima and tops given here were then relaxed in r²SCAN+rVV10, with every atom free and the cell fixed, the tops by a climbing elastic band. The atom was also dropped into the widest channel in r²SCAN+rVV10 itself. The path is the lowest over all those hops, which may be joined through copies by symmetry. Hops that looked far lower than the highest weren't climbed. No path was tried on which the atom stays behind in place of one of the sheet's, so a lower route may exist.", "lab_check": "The barriers are unchecked, as we found no measured one for a metal's passage through a known opening. Against related measurements, mostly on supported sheets or bulk crystals, r²SCAN+rVV10 missed two of our marks. Taking a top under the free atom's energy plus 0.3 eV as passable, it gave 4 of 5 reported outcomes (3 of them inferred with DFT's help), but not the only one that was blocked, Au at bilayer silica. For K on graphene it gave a binding 46% (0.46 eV) stronger, and a height just over 7% lower, than those on graphite, against marks of 25% and 7%. It met our marks on 6 bond lengths in graphene's holes (1.2% off on average; 4 are EXAFS fits of N-doped carbon powders) and on adatoms' sites and magnetism (5 of 6 right, but not Co's site).", "known_errors": "The search can miss a lower path or minimum. A second one, with other random starts and twice the effort, moved 5 of 58 random cases' barriers by over 0.1 eV: one down by 0.4 eV (53%), and four up by 8 to 14%. Another learned potential led DFT to a barrier over 0.1 eV lower in 2 of 27 (by 4 to 5%), and to such a deeper minimum in 1 of 28 (by 7% of its binding). Cells about twice as large moved 10 barriers by 0.05 eV on average (1.5% of their mean, but 45% of the smallest), and their binding energies by up to 7%, though the cases that depend most on the k-mesh weren't among them. In 4 cases VASP, on the same structures, differed by up to 0.02 eV in the barrier (at most 8%) and up to 0.13 eV in the binding energy (29% of that one).", "definitions": "A minimum counts if the guest has pulled none of the sheet's atoms from its place and lies within 4.2 Å of the defect's axis, or else only where no other was found. A landing is the lowest such one that an atom dropped from that side relaxed into, which can lie within the sheet, or at which the proposed paths stopped at over 0.5 Å from the middle on that side, if the way from there has the same top. A barrier is the path's top over that landing, so it leaves out the energy to get away again afterwards. The binding energy is the free atom's and the empty sheet's, less that of the deepest minimum that counts, which needn't lie on the path. A height is over the sheet's middle plane, as that lies about the atom. The solid metal is hcp Cd.", "empty_sheet": {"cell": "C60N6", "unstrained_lattice_constant_A": 2.455, "faces_are_alike": true, "widest_straight_channel_radius_to_the_nuclei_A": 2.84, "buckling_A": 0.01, "cell_moment_muB": {"r²SCAN+rVV10": 0.0, "HSE06+rVV10": 0.0, "rev-vdW-DF2": 0.0, "RPBE": 0.0}, "work_function_of_the_upper_face_eV": 4.77, "about": "This is the lowest form that was found from starts near the plain cut. One whose atoms have hopped to other sites could be lower.", "largest_move_as_the_opening_relaxed_A": 0.07}, "free_atom_moment_muB": {"r²SCAN+rVV10": 0.0, "HSE06+rVV10": 0.0, "rev-vdW-DF2": 0.0, "RPBE": 0.0}, "outcome": "From above the atom relaxes as far as it does from below, so no barrier was found on the way in. What holds it back is the depth of its minimum. Another drop stopped further out, at a height of 3.4 Å and 1.7 eV higher in r²SCAN+rVV10, and the hop in from there wasn't climbed. In r²SCAN+rVV10 the opening holds the atom 1.7 eV more tightly than the perfect sheet does, so getting away costs more than passing.", "energies": {"barrier_from_above_eV": {"r²SCAN+rVV10": 0.0}, "binding_energy_eV": {"r²SCAN+rVV10": 1.87, "HSE06+rVV10": 1.57, "rev-vdW-DF2": 1.43, "RPBE": 0.9}, "deepest_minimum_over_the_solid_metal_eV": {"r²SCAN+rVV10": -0.54}, "deepest_minimum_over_an_adatom_on_the_perfect_sheet_eV": {"r²SCAN+rVV10": -1.69, "HSE06+rVV10": -1.39, "rev-vdW-DF2": -1.29, "RPBE": -1.02}}, "agreement": {"binding_energy": "The 4 functionals span 0.97 eV (52% of r²SCAN+rVV10's value), and agree on the sign."}, "landing_from_above": {"height_A": 0.0, "nearest_neighbours_A": {"N": [2.32, 2.35]}, "guest_hirshfeld_moment_muB": 0.02, "guest_bader_charge_e": 1.27, "largest_move_of_a_sheet_atom_A": 0.03, "cell_moment_muB": {"r²SCAN+rVV10": 0.98, "HSE06+rVV10": 1.0, "rev-vdW-DF2": 0.55, "RPBE": 0.76}, "about_the_moments": "On the finer k-mesh r²SCAN+rVV10 gives the cell 0.0 μB, so these moments, and the splitting of any levels, come partly from the coarser one.", "work_function_of_the_upper_face_eV": 3.91}, "structures": {"about": "Cartesian positions in Å, from r²SCAN+rVV10, of the guest and of 24 of the sheet's atoms about its way.", "cell": [[14.728, 0.0, 0.0], [-7.364, 12.755, 0.0], [0.0, 0.0, 14.0]], "empty": ["C -1.16 3.50 0.00", "N 0.00 2.84 0.00", "C -1.22 4.94 0.00", "C 2.45 -2.76 0.00", "N 2.46 -1.42 0.00", "N 2.46 1.42 -0.01", "C 3.62 0.74 -0.01", "C 1.16 3.50 -0.01", "C 2.45 2.76 -0.01", "C 1.22 4.94 0.00", "C 3.62 -0.74 -0.01", "C 3.67 3.53 -0.01", "C -4.89 -1.41 0.00", "C -4.89 1.41 0.00", "C -3.62 0.74 0.01", "C -2.45 -2.76 0.01", "C -1.16 -3.50 0.01", "C -3.62 -0.74 0.01", "N -2.46 -1.42 0.01", "N -2.46 1.42 0.00", "C -3.66 3.53 0.00", "C -2.45 2.76 0.00", "N 0.00 -2.84 0.00", "C 1.16 -3.50 0.00"], "landing_from_above": ["Cd -0.26 0.51 0.00", "C -1.19 3.51 -0.01", "N 0.00 2.82 -0.01", "C -1.22 4.94 -0.01", "C 2.44 -2.76 0.01", "N 2.45 -1.42 0.01", "N 2.43 1.41 -0.01", "C 3.60 0.73 0.00", "C 1.18 3.50 -0.01", "C 2.44 2.77 -0.01", "C 1.22 4.93 -0.02", "C 3.61 -0.74 0.00", "C 3.66 3.53 0.00", "C -4.88 -1.41 -0.01", "C -4.88 1.40 0.00", "C -3.61 0.72 -0.01", "C -2.43 -2.76 0.00", "C -1.16 -3.50 0.01", "C -3.61 -0.73 -0.01", "N -2.43 -1.41 0.00", "N -2.44 1.42 -0.01", "C -3.66 3.53 0.01", "C -2.44 2.79 0.00", "N 0.00 -2.83 0.01", "C 1.17 -3.50 0.02"]}, "run_times": ["relaxation with r²SCAN+rVV10 in our DFT code (2 atoms): 4 s on 8 vCPUs (AMD EPYC).", "starting structures, relaxed by the learned potential PET-MAD-S 1.6 (66 atoms): 56 s on 4 vCPUs (AMD EPYC).", "r²SCAN+rVV10 relaxations in our DFT code, with searches for lower electronic states, 9 runs (66 to 67 atoms): 69 to 1,097 s each on 16 vCPUs (AMD EPYC, Intel Xeon).", "a search for resting places and paths, by the learned potential PET-MAD-S 1.6 (67 atoms): 146 s on 8 vCPUs (AMD EPYC).", "single points in our DFT code, with searches for lower electronic states, by r²SCAN+rVV10, rev-vdW-DF2, RPBE, 3 runs (1 to 67 atoms): 33 to 619 s each on 16 vCPUs (AMD EPYC, Intel Xeon).", "HSE06+rVV10 single point in our DFT code, started from r²SCAN+rVV10's, with searches for lower electronic states (67 atoms): 42 s on one H100.", "HSE06+rVV10 single point in our DFT code, started from r²SCAN+rVV10's, with searches for lower electronic states, 2 runs (1 to 66 atoms): 11 to 32 s each on one H200.", "r²SCAN+rVV10 relaxation of the solid metal in our DFT code (2 atoms): 16 s on 8 vCPUs (Intel Xeon)."]}